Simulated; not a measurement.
{"formula": "PdPtBi", "space_group": "C2/m", "property": "Bader charges", "method": {"name": "r²SCAN, with Bader's analysis of the density", "program": "our DFT code", "known_error": "In our tests on over 100 crystals, our DFT code's and VASP's mean charges of an element differed by 0.01 e in the median, and by about 0.3 e at most, in perchlorates, where our DFT code's match a calculation with all the electrons."}, "notes": ["A Bader charge is not an oxidation state: in a salt it's usually smaller, and in an alloy it also counts how the atoms share the space.", "Our own script averages the atoms' charges, and gives any maximum of the density on a bond between two like atoms of a non-metal or metalloid to those atoms.", "Electrons between the atoms, as in an electride, count as an atom's unless the density has a maximum there.", "The values leave out spin–orbit coupling."], "values": {"mean_charges_e": {"Pd": -0.13, "Pt": -0.57, "Bi": 0.7}, "mean_basin_volumes_Å3": {"Pd": 16.9, "Pt": 20.8, "Bi": 22.7}}, "structure": {"cell": {"a": 8.808, "b": 4.178, "c": 6.858, "beta": 107.08}, "sites": [["Pd", "4i", 0.1265, 0, 0.4186], ["Pt", "4i", 0.4077, 0, 0.2929], ["Bi", "4i", 0.3109, 0, 0.8312]], "relaxed_in": "r²SCAN", "starting_structure": "a calculated one from the Alexandria database"}, "ground_state": {"method": "r²SCAN", "program": "our DFT code", "energy_above_hull_meV_per_atom": 39, "magnetic_order": "none"}, "run_times": {"this_property": ["Our DFT code, r²SCAN single point with Bader charges (6 atoms, 720 k-points): 33 s on 4 vCPUs (AMD EPYC)."]}}